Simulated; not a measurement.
{"formula": "TaNi2Pt", "space_group": "Cmcm", "property": "orbital make-up of the electronic states", "method": {"name": "r²SCAN, with Löwdin's projections of the states", "program": "our DFT code", "known_error": "In our tests on 61 crystals, our DFT code and VASP agreed within 0.05 eV on a centre and 1 point on a share nine times in ten, but another choice of orbitals often changes a share by 10 to 60% of itself, and typically moves a centre by 0.1 eV, or by 0.3 for an early metal's d and 0.7 for a metal's p."}, "notes": ["Our DFT code projects the states on free atoms' orbitals, made orthogonal by Löwdin's method, and our own script averages over energy, so counts and shares are approximate.", "A shell's centre is the mean energy of the middle 80% of its filled states, over all its element's atoms, and its marks are the means around their 10% and 90% points. Its count includes its share of the bonds, so a formally empty shell has one too.", "Energies are from the Fermi level, and states are counted down to −12 eV, or −17 for Ta 5d. A shell may have gaps between its marks, so its centre is a mean and needn't be a level. Weight in a distant band can pull a mark far out, and the centre too.", "Densities of states are of both spins, and are converged to about 5%, except beside narrow peaks and in dips. Those at the Fermi level are averaged over about 0.1 eV, so beside a steep edge they take in its tail.", "The rest of the states lies in shells that aren't named, such as most elements' outer s, or in no orbital, as between the atoms. Most metals' empty p shells aren't projected on, so their neighbours' counts and shares take in part of that weight.", "These states are calculated without spin–orbit coupling, which would split Pt 5d and Ta 5d."], "structure": {"cell": {"a": 5.368, "b": 8.995, "c": 4.392}, "sites": [["Ta", "4c", 0, 0.1622, 0.25], ["Ni", "8g", 0.2436, 0.9201, 0.25], ["Pt", "4c", 0, 0.6623, 0.25]], "relaxed_in": "r²SCAN", "starting_structure": "a calculated one from the Alexandria database"}, "values": {"filled_shells": {"Ta 5d": {"electrons_per_atom": 4.0, "centre_eV": -3.72, "lower_mark_eV": -6.3, "upper_mark_eV": -1.0}, "Ni 3d": {"electrons_per_atom": 8.8, "centre_eV": -2.27, "lower_mark_eV": -4.3, "upper_mark_eV": -1.0}, "Pt 5d": {"electrons_per_atom": 8.9, "centre_eV": -4.62, "lower_mark_eV": -6.2, "upper_mark_eV": -1.8}}, "states_at_the_fermi_level_per_eV_per_atom": 0.49, "mean_states_per_eV_per_atom_in_ranges_from_the_fermi_level": {"−1.5 to 0 eV": 0.89, "−0.3 to 0 eV": 0.51, "0 to 0.3 eV": 0.44, "0 to 1.5 eV": 0.72}, "shares_at_the_fermi_level_percent": {"Ta 5d": 37, "Ni 3d": 37, "Pt 5d": 9, "the rest": 17}, "states_at_the_fermi_level_per_eV_per_atom_of_its_element": {"Ta 5d": 0.72, "Ni 3d": 0.36, "Pt 5d": 0.18}}, "ground_state": {"method": "r²SCAN", "program": "our DFT code", "energy_above_hull_meV_per_atom": 25, "magnetic_order": "none"}, "notes_on_the_results": {"notes": ["Within 1.5 eV of the Fermi level the density of states, per eV and atom and averaged over about 0.1 eV, is highest (1.94) at the lower end of that range. Within 1.5 eV of the Fermi level it is lowest (0.25) at −0.55 eV.", "The remaining notes are on the crystal's structure and ground state.", "The crystal lies 25 meV per atom above another structure of this formula, one from our own calculations in space group Pmn2_1."]}, "run_times": {"this_property": ["Our DFT code, r²SCAN single point with density of states (8 atoms, 8×8×8 k-mesh, 2,940-point k-mesh for the density of states): 25 s on 16 vCPUs (AMD EPYC)."]}}